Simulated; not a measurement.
{"series": "On FeF₃(01-12) at its fivefold site, one Fe atom takes 3 of an anionic ligand in exchange for the surface's halide", "what_changes": "the ligand", "about": "These values are gathered from the members' own records, and the series may have further members that aren't given here. A pair of members is compared in the methods that have both. The methods disagree on it if two put it in opposite orders, each by more than any stated margin, and it's otherwise too close to tell if one is within that margin. Signs are counted likewise. A percentage is null where the mean size is within the margin. Agreement between methods doesn't show that they're right.", "quantities": [{"quantity": "the energy to take up the last ligand from its acid, in eV", "methods_and_checks": ["A model of a step in thermal atomic layer etching. Materials and reagents are varied systematically, so this pair needn't be a known or workable etch. Each value is the energy of its equation's right side less the left, so a large positive one is a very unfavourable step. What isn't in square brackets is a gas. Each gas is the one written molecule, though some would condense or form dimers, as those of Al and Ga do strongly. Plane-wave PAW DFT, with no zero-point terms. Learned potentials proposed the structures, r²SCAN+rVV10 converged them, and any other method is a single point on those. RPBE has no dispersion term, so can put a state that dispersion binds, as it does a large adsorbed molecule, far too high. This sort missed our check against the temperatures at which chlorosilanes and TiCl₄ begin to etch fluoride powders, which tests only an order. Over 17 cases, the energy of an atom's whole removal from one flat face in r²SCAN+rVV10 put 28 of 38 like pairs (74%) in the measured order, where the mark was 75% and chance gives 50%. Those cases rest on seven slabs, and no other ligand or sort of surface was tested. With two or more ligands on the atom, one search alone can miss a far lower form. "], "members": [{"member": "CH₃", "note": "[Fe with 2 CH₃] + CH₄ → [Fe with 3 CH₃] + HF. In the surface with 2 CH₃ on its Fe atom and 2 F fewer, the gap has all but closed in r²SCAN+rVV10, and the methods can differ much over that. With 3 CH₃, the Fe atom has moved 2.5 Å from its site, and is already partly removed. In the surface with 3 CH₃ on its Fe atom and 3 F fewer, the gap has all but closed in r²SCAN+rVV10, and the methods can differ much over that. By a learned potential, the surface with 3 CH₃ on its Fe atom and 3 F fewer is metastable by about 1.6 eV. HSE06-D3(BJ) is less sure here. Its own record lists a doubt.", "r²SCAN+rVV10": 1.79, "HSE06-D3(BJ)": 2.19, "rev-vdW-DF2": 0.83, "RPBE": 0.06}, {"member": "Cl", "note": "[Fe with 2 Cl] + HCl → [Fe with 3 Cl] + HF. With 3 Cl, 1 Cl lies under the surface, and no way there was calculated. So that state's energy isn't that of binding on top. By a learned potential, the surface with 2 Cl on its Fe atom and 2 F fewer is metastable by about 0.7 eV. HSE06-D3(BJ) is less sure here.", "r²SCAN+rVV10": 0.39, "HSE06-D3(BJ)": 0.33, "rev-vdW-DF2": 0.23, "ωB97M-V": 0.44}, {"member": "acac", "note": "[Fe with 2 acac] + Hacac → [Fe with 3 acac] + HF. With 3 acac, the Fe atom has moved 6.5 Å from its site, and is already partly removed. acac is acetylacetonate. By a learned potential, the surface with 2 acac on its Fe atom and 2 F fewer is metastable by about 1.1 eV. HSE06-D3(BJ) is less sure here. Its own record lists a doubt.", "HSE06-D3(BJ)": 0.89, "rev-vdW-DF2": 0.78, "RPBE": 1.13}, {"member": "hfac", "note": "[Fe with 2 hfac] + Hhfac → [Fe with 3 hfac] + HF. hfac is hexafluoroacetylacetonate. By a learned potential, the surface with 2 hfac on its Fe atom and 2 F fewer is metastable by about 1.4 eV. HSE06-D3(BJ) is less sure here. Its own record lists a doubt.", "r²SCAN+rVV10": 0.82, "rev-vdW-DF2": 0.8, "ωB97M-V": 0.87}]}, {"quantity": "the energy for the atom to leave with its ligands, in eV", "methods_and_checks": ["A model of a step in thermal atomic layer etching. Materials and reagents are varied systematically, so this pair needn't be a known or workable etch. Each value is the energy of its equation's right side less the left, so a large positive one is a very unfavourable step. What isn't in square brackets is a gas. Each gas is the one written molecule, though some would condense or form dimers, as those of Al and Ga do strongly. Plane-wave PAW DFT, with no zero-point terms. Learned potentials proposed the structures, r²SCAN+rVV10 converged them, and any other method is a single point on those. RPBE has no dispersion term, so can put a state that dispersion binds, as it does a large adsorbed molecule, far too high. This sort missed our check against the temperatures at which chlorosilanes and TiCl₄ begin to etch fluoride powders, which tests only an order. Over 17 cases, the energy of an atom's whole removal from one flat face in r²SCAN+rVV10 put 28 of 38 like pairs (74%) in the measured order, where the mark was 75% and chance gives 50%. Those cases rest on seven slabs, and no other ligand or sort of surface was tested. With two or more ligands on the atom, one search alone can miss a far lower form. "], "members": [{"member": "CH₃", "note": "[Fe with 3 CH₃] → [vacancy] + Fe(CH₃)₃. With 3 CH₃, the Fe atom has moved 2.5 Å from its site, and is already partly removed. In the surface with 3 CH₃ on its Fe atom and 3 F fewer, the gap has all but closed in r²SCAN+rVV10, and the methods can differ much over that. By a learned potential, the surface with 3 CH₃ on its Fe atom and 3 F fewer is metastable by about 1.6 eV. In r²SCAN+rVV10 the vacancy can heal by 0.5 eV. HSE06-D3(BJ) is less sure here. Its own record lists a doubt.", "r²SCAN+rVV10": 4.14, "HSE06-D3(BJ)": 2.86, "rev-vdW-DF2": 4.37, "RPBE": 3.17}, {"member": "Cl", "note": "[Fe with 3 Cl] → [vacancy] + FeCl₃. With 3 Cl, 1 Cl lies under the surface, and no way there was calculated. So that state's energy isn't that of binding on top. By a learned potential, the surface with 3 Cl on its Fe atom and 3 F fewer is metastable by about 0.3 eV. In r²SCAN+rVV10 the vacancy can heal by 0.5 eV. HSE06-D3(BJ) is less sure here.", "r²SCAN+rVV10": 3.48, "HSE06-D3(BJ)": 2.69, "rev-vdW-DF2": 2.45, "ωB97M-V": 3.54}, {"member": "acac", "note": "[Fe with 3 acac] → [vacancy] + Fe(acac)₃. With 3 acac, the Fe atom has moved 6.5 Å from its site, and is already partly removed. In r²SCAN+rVV10 another spin of Fe(acac)₃ lies within 0.3 eV, which the other methods didn't calculate and may prefer. By a learned potential, the surface with 3 acac on its Fe atom and 3 F fewer is metastable by about 1.0 eV. In r²SCAN+rVV10 the vacancy can heal by 0.5 eV. HSE06-D3(BJ) is less sure here. Its own record lists a doubt.", "r²SCAN+rVV10": 3.45, "HSE06-D3(BJ)": 2.72, "rev-vdW-DF2": 2.68}, {"member": "hfac", "note": "[Fe with 3 hfac] → [vacancy] + Fe(hfac)₃. In r²SCAN+rVV10 another spin of Fe(hfac)₃ lies within 0.3 eV, which the other methods didn't calculate and may prefer. In r²SCAN+rVV10 the vacancy can heal by 0.5 eV. HSE06-D3(BJ) is less sure here. Its own record lists a doubt.", "r²SCAN+rVV10": 2.91, "rev-vdW-DF2": 1.72, "ωB97M-V": 2.79}]}, {"quantity": "the energy of the whole removal from this site, in eV", "methods_and_checks": ["A model of a step in thermal atomic layer etching. Materials and reagents are varied systematically, so this pair needn't be a known or workable etch. Each value is the energy of its equation's right side less the left, so a large positive one is a very unfavourable step. What isn't in square brackets is a gas. Each gas is the one written molecule, though some would condense or form dimers, as those of Al and Ga do strongly. Plane-wave PAW DFT, with no zero-point terms. Learned potentials proposed the structures, r²SCAN+rVV10 converged them, and any other method is a single point on those. RPBE has no dispersion term, so can put a state that dispersion binds, as it does a large adsorbed molecule, far too high. This sort missed our check against the temperatures at which chlorosilanes and TiCl₄ begin to etch fluoride powders, which tests only an order. Over 17 cases, the energy of an atom's whole removal from one flat face in r²SCAN+rVV10 put 28 of 38 like pairs (74%) in the measured order, where the mark was 75% and chance gives 50%. Those cases rest on seven slabs, and no other ligand or sort of surface was tested. With two or more ligands on the atom, one search alone can miss a far lower form. "], "members": [{"member": "CH₃", "note": "[surface] + 3 CH₄ → [vacancy] + Fe(CH₃)₃ + 3 HF. The Fe ion's spin changes, on which methods differ much. In r²SCAN+rVV10 the vacancy can heal by 0.5 eV. HSE06-D3(BJ) is less sure here. Its own record lists a doubt.", "r²SCAN+rVV10": 9.48, "HSE06-D3(BJ)": 8.79, "rev-vdW-DF2": 7.99, "RPBE": 6.74, "ωB97M-V": 9.36}, {"member": "Cl", "note": "[surface] + 3 HCl → [vacancy] + FeCl₃ + 3 HF. In r²SCAN+rVV10 the vacancy can heal by 0.5 eV. HSE06-D3(BJ) is less sure here.", "r²SCAN+rVV10": 3.91, "HSE06-D3(BJ)": 3.31, "rev-vdW-DF2": 2.83, "RPBE": 1.55, "ωB97M-V": 4.06}, {"member": "acac", "note": "[surface] + 3 Hacac → [vacancy] + Fe(acac)₃ + 3 HF. In r²SCAN+rVV10 another spin of Fe(acac)₃ lies within 0.3 eV, which the other methods didn't calculate and may prefer. In r²SCAN+rVV10 the vacancy can heal by 0.5 eV. HSE06-D3(BJ) is less sure here. Its own record lists a doubt.", "r²SCAN+rVV10": 3.62, "HSE06-D3(BJ)": 3.22, "rev-vdW-DF2": 3.0, "RPBE": 2.38, "ωB97M-V": 3.48}, {"member": "hfac", "note": "[surface] + 3 Hhfac → [vacancy] + Fe(hfac)₃ + 3 HF. In r²SCAN+rVV10 another spin of Fe(hfac)₃ lies within 0.3 eV, which the other methods didn't calculate and may prefer. In r²SCAN+rVV10 the vacancy can heal by 0.5 eV. HSE06-D3(BJ) is less sure here. Its own record lists a doubt.", "r²SCAN+rVV10": 3.26, "HSE06-D3(BJ)": 2.92, "rev-vdW-DF2": 2.65, "RPBE": 2.11, "ωB97M-V": 3.23}], "agreement": {"margin": 0.03, "all methods but RPBE": {"on_each_member's_sign": {"agree": 4, "disagree": 0}, "on_each_pair's_order": {"agree": 5, "disagree": 1}}, "all methods": {"on_each_member's_sign": {"agree": 4, "disagree": 0}, "on_each_pair's_order": {"agree": 4, "disagree": 2}}, "HSE06-D3(BJ) against r²SCAN+rVV10": {"on_each_member's_sign": {"agree": 4, "disagree": 0}, "on_each_pair's_order": {"agree": 6, "disagree": 0}, "mean_difference": -0.508, "mean_absolute_difference_as_percent_of_the_mean_size": 10.0, "mean_absolute_difference_in_changes_between_members_as_percent_of_their_mean_size": 6.6}, "rev-vdW-DF2 against r²SCAN+rVV10": {"on_each_member's_sign": {"agree": 4, "disagree": 0}, "on_each_pair's_order": {"agree": 5, "disagree": 1}, "mean_difference": -0.95, "mean_absolute_difference_as_percent_of_the_mean_size": 18.7, "mean_absolute_difference_in_changes_between_members_as_percent_of_their_mean_size": 16.4}, "ωB97M-V against r²SCAN+rVV10": {"on_each_member's_sign": {"agree": 4, "disagree": 0}, "on_each_pair's_order": {"agree": 6, "disagree": 0}, "mean_difference": -0.035, "mean_absolute_difference_as_percent_of_the_mean_size": 2.2, "mean_absolute_difference_in_changes_between_members_as_percent_of_their_mean_size": 5.1}, "RPBE against r²SCAN+rVV10": {"on_each_member's_sign": {"agree": 4, "disagree": 0}, "on_each_pair's_order": {"agree": 4, "disagree": 2}, "mean_difference": -1.87, "mean_absolute_difference_as_percent_of_the_mean_size": 37.0, "mean_absolute_difference_in_changes_between_members_as_percent_of_their_mean_size": 31.1}}}, {"quantity": "the energy of the whole removal from the bulk crystal, in eV", "methods_and_checks": ["A model of a step in thermal atomic layer etching. Materials and reagents are varied systematically, so this pair needn't be a known or workable etch. Each value is the energy of its equation's right side less the left, so a large positive one is a very unfavourable step. What isn't in square brackets is a gas. Each gas is the one written molecule, though some would condense or form dimers, as those of Al and Ga do strongly. Plane-wave PAW DFT, with no zero-point terms. Learned potentials proposed the structures, r²SCAN+rVV10 converged them, and any other method is a single point on those. RPBE has no dispersion term, so can put a state that dispersion binds, as it does a large adsorbed molecule, far too high. This sort missed our check against the temperatures at which chlorosilanes and TiCl₄ begin to etch fluoride powders, which tests only an order. Over 17 cases, the energy of an atom's whole removal from one flat face in r²SCAN+rVV10 put 28 of 38 like pairs (74%) in the measured order, where the mark was 75% and chance gives 50%. Those cases rest on seven slabs, and no other ligand or sort of surface was tested. With two or more ligands on the atom, one search alone can miss a far lower form. "], "members": [{"member": "CH₃", "note": "[Fe's share of the crystal] + 3 CH₄ → Fe(CH₃)₃ + 3 HF. The Fe ion's spin changes, on which methods differ much. Its own record lists a doubt.", "r²SCAN+rVV10": 7.54, "HSE06-D3(BJ)": 7.01, "rev-vdW-DF2": 6.34, "RPBE": 5.45, "ωB97M-V": 7.42}, {"member": "Cl", "note": "[Fe's share of the crystal] + 3 HCl → FeCl₃ + 3 HF.", "r²SCAN+rVV10": 1.98, "HSE06-D3(BJ)": 1.53, "rev-vdW-DF2": 1.18, "RPBE": 0.25, "ωB97M-V": 2.12}, {"member": "acac", "note": "[Fe's share of the crystal] + 3 Hacac → Fe(acac)₃ + 3 HF. In r²SCAN+rVV10 another spin of Fe(acac)₃ lies within 0.3 eV, which the other methods didn't calculate and may prefer. HSE06-D3(BJ) is less sure here. Its own record lists a doubt.", "r²SCAN+rVV10": 1.69, "HSE06-D3(BJ)": 1.45, "rev-vdW-DF2": 1.35, "RPBE": 1.08, "ωB97M-V": 1.53}, {"member": "hfac", "note": "[Fe's share of the crystal] + 3 Hhfac → Fe(hfac)₃ + 3 HF. In r²SCAN+rVV10 another spin of Fe(hfac)₃ lies within 0.3 eV, which the other methods didn't calculate and may prefer. HSE06-D3(BJ) is less sure here. Its own record lists a doubt.", "r²SCAN+rVV10": 1.32, "HSE06-D3(BJ)": 1.14, "rev-vdW-DF2": 1.01, "RPBE": 0.81, "ωB97M-V": 1.28}], "agreement": {"margin": 0.03, "all methods but RPBE": {"on_each_member's_sign": {"agree": 4, "disagree": 0}, "on_each_pair's_order": {"agree": 5, "disagree": 1}}, "all methods": {"on_each_member's_sign": {"agree": 4, "disagree": 0}, "on_each_pair's_order": {"agree": 4, "disagree": 2}}, "HSE06-D3(BJ) against r²SCAN+rVV10": {"on_each_member's_sign": {"agree": 4, "disagree": 0}, "on_each_pair's_order": {"agree": 6, "disagree": 0}, "mean_difference": -0.35, "mean_absolute_difference_as_percent_of_the_mean_size": 11.2, "mean_absolute_difference_in_changes_between_members_as_percent_of_their_mean_size": 6.6}, "rev-vdW-DF2 against r²SCAN+rVV10": {"on_each_member's_sign": {"agree": 4, "disagree": 0}, "on_each_pair's_order": {"agree": 5, "disagree": 1}, "mean_difference": -0.663, "mean_absolute_difference_as_percent_of_the_mean_size": 21.1, "mean_absolute_difference_in_changes_between_members_as_percent_of_their_mean_size": 16.5}, "ωB97M-V against r²SCAN+rVV10": {"on_each_member's_sign": {"agree": 4, "disagree": 0}, "on_each_pair's_order": {"agree": 6, "disagree": 0}, "mean_difference": -0.045, "mean_absolute_difference_as_percent_of_the_mean_size": 3.7, "mean_absolute_difference_in_changes_between_members_as_percent_of_their_mean_size": 5.2}, "RPBE against r²SCAN+rVV10": {"on_each_member's_sign": {"agree": 4, "disagree": 0}, "on_each_pair's_order": {"agree": 4, "disagree": 2}, "mean_difference": -1.23, "mean_absolute_difference_as_percent_of_the_mean_size": 39.4, "mean_absolute_difference_in_changes_between_members_as_percent_of_their_mean_size": 30.9}}}]}